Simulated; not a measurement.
{"formula": "Al2(SeO3)3", "space_group": "P6_3/m", "property": "relaxed structure and formation energy", "method": {"name": "r²SCAN", "program": "dft", "known_error": "On oxides and halides in our tests, it missed measured formation enthalpies by 0.07 eV per atom and volumes by 1% on average. Its competing phases and elements may have used any of our builds. Put on one zero, their energies agreed within 0.13 meV per atom in nine of ten, but about one magnetic run in fifty ended in another state."}, "notes": ["A learned potential took the relaxation's first steps, and DFT finished it. No distortion of lower symmetry was looked for, except any that an order of spins or orbitals brings, so the crystal may be unstable against one.", "The hull is built from a list of measured and predicted phases of these elements, in the same method. Most of those were relaxed by a learned potential and then loosely by DFT, which in a few left the potential's cell as it was.", "A label such as O1 counts that element's sites, in the structure's order.", "The formation energy is relative to fcc Al, trigonal Se and O₂ molecules.", "Our list of phases has no other structure of this formula, so none was compared.", "The gap in r²SCAN is typically 20 to 30% too narrow, by our tests."], "structure": {"cell": {"a": 7.749, "c": 7.12}, "sites": [["Al", "4f", "1/3", "2/3", 0.0562], ["Se", "6h", 0.3119, 0.0389, 0.25], ["O", "6h", 0.1264, 0.5302, 0.25], ["O", "12i", 0.1836, 0.755, 0.5646]], "relaxed_in": "r²SCAN", "before_relaxation": {"source": "a guess, made by putting other elements into another crystal's structure, and relaxing or resizing it with learned potentials", "space_group": "P6_3/m", "cell": {"a": 7.801, "c": 7.105}, "sites": [["Al", "4f", "1/3", "2/3", 0.0554], ["Se", "6h", 0.3118, 0.0379, 0.25], ["O", "6h", 0.1287, 0.5291, 0.25], ["O", "12i", 0.1808, 0.7508, 0.5643]]}}, "values": {"formation_energy_eV_per_atom": -1.692, "energy_above_hull_meV_per_atom": 0, "cohesive_energy_eV_per_atom": 4.57, "band_gap_eV": 5.34, "gap_is_direct": false, "least_direct_gap_eV": 5.38, "density_g_per_cm3": 3.9, "volume_Å3_per_atom": 13.22, "magnetic_order": "none", "dimensions_of_bonding": 3, "is_polar": false, "nearest_neighbours_Å": {"Se–O": 1.67, "Al–O": 1.83}, "neighbours": {"Al": "6 O (3 at 1.83 and 3 at 1.97 Å) [AlO₆ octahedron, angles 77 to 100°]", "Se": "3 O (2 at 1.67 and 1 at 1.75 Å) [SeO₃ trigonal pyramid]", "O1": "1 Se at 1.75 Å and 2 Al at 1.97 Å", "O2": "1 Se at 1.67 Å and 1 Al at 1.83 Å (Se–O–Al 146°)"}, "shortest_distances_of_other_pairs_Å": {"Al–Al": 2.76}, "lowest_mixture_of_other_formulas": [{"formula": "Al2(Se2O5)(SeO3)2", "space_group": "Pc", "share_of_atoms": 0.911, "formation_energy_eV_per_atom": -1.52, "structure_is_by_analogy": true}, {"formula": "Al2O3", "space_group": "R-3c", "share_of_atoms": 0.089, "formation_energy_eV_per_atom": -3.308, "structure_is_from": "the Materials Project"}], "energy_above_that_mixture_meV_per_atom": -12}, "notes_on_the_results": {"notes": ["Through its 6 O, Al shares a face with 1 Al, and corners with 6 Se. Through its 3 O, Se shares corners with 4 Al.", "The relaxed crystal is itself among the listed phases, one built by analogy with a form of Fe₂Se₃O₉.", "No moments survive from a start with parallel spins.", "The band gap is indirect, from Γ to M. The least direct gap lies at a point near k = (0.46, 0.07, 0). Here k is in the reciprocal axes of the conventional cell."]}, "run_times": {"relaxation_and_ground_state": ["The learned potential PET-MAD, first guess at the structure, which DFT may not use (28 atoms): 11 s on 4 vCPUs (Intel Xeon).", "r²SCAN single point (28 atoms, 36 k-points, spin-polarised): 24 s on 4 vCPUs (AMD EPYC).", "r²SCAN single point (28 atoms, 150 k-points): 6 s on 16 vCPUs (AMD EPYC).", "r²SCAN relaxation (28 atoms, 36 k-points, 6 steps): 9 s on 16 vCPUs (AMD EPYC).", "r²SCAN single point with band energies, 3 runs (28 atoms, 36 k-points): from 11 s (bands at 40 k-points) to 12 s (bands at 41 k-points) on 16 vCPUs (AMD EPYC), summing to 34 s.", "Together these used 15 vCPU-minutes."]}}